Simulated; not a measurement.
{"material": "amorphous SiO₂/largely crystalline HfO₂ with an oxide layer of 50% Al and 50% Bi", "family": "dipole layers between amorphous silica and largely crystalline hafnia", "design": {"dopant": "Bi", "codopant": "Al", "share": 50}, "added_cations_1e14_per_cm2": {"Al": 3.63, "Bi": 3.63}, "method": "Learned potentials made this structure. NEP89 quenched the two films, and PET-MAD relaxed them, and then, with every mass set to 25 u, melted the middle of the stack at 5000 K, held it at 3200 K for 4.5 ps, cooled it to 1400 K in 9 ps and then to 100 K, and relaxed it. r²SCAN at 500 eV (PAW, Γ point, dipole correction) then relaxed it for up to 12 steps, towards 0.12 eV/Å. Atoms tagged 0 stayed where the potentials put them, and those tagged 2 moved as one body. The undoped stacks' and crystalline oxides' values were calculated beforehand in the DFT code, with the same PAW files. A threshold shift is the vacuum step of a blank, which is the same stack with a layer of HfO₂, less this stack's.", "check_against_measurements": "This method missed its check: for six elements, differences between mean shifts were 0.32 V off, where 0.25 was allowed and predicting no change gives 0.44. That supports a large change's direction, and not its size. The other quantities are unchecked. Measured with Al alone, in other stacks: +40 mV for each 10¹⁴/cm² (Suarez-Segovia et al., IEEE Electron Device Letters), and +0.12 V for 0.56 nm of its oxide (Zheng et al., IEEE Transactions on Electron Devices, 2022). No measured shift was compared for Bi.", "limits": "There is no silicon channel, gate metal or fixed charge, and the layer was put at the interface by hand. The potentials have no explicit long-range electrostatics. PET-MAD's energies favour large dipoles more than r²SCAN's do, so it probably exaggerates differences between layers. The slab's free faces can set its gap. The melt's height is fixed by an assumed volume for each oxide, which the added thickness mostly repeats.", "note": "This is one small glass. Its step scatters from glass to glass by 0.6 to 1.2 V, depending on the layer, so only the mean of many is a prediction. A state's shares are as the DFT code divides it among the atoms, and another division would give other shares.", "zero_of_the_shifts": "The blank only adds HfO₂ to HfO₂, which should shift nothing, yet its vacuum step lies 0.26 ± 0.05 V from that of the stack with no layer, for an unknown cause. So the zero of these shifts is unsure by about that much, and those from the blank were mostly more negative than the measured ones.", "threshold_shift_of_all_cells_V": {"mean": -0.333, "standard_error": 0.073, "cells": 126, "mean_from_the_stack_with_no_layer": -0.07}, "r2SCAN": {"vacuum_step_hafnia_less_silica_eV": -2.29, "slab_gap_eV": 3.54, "highest_filled_state_shares": {"Si": 0.01, "O": 0.79, "Hf": 0.01, "Bi": 0.17, "Al": 0.01}, "lowest_empty_state_shares": {"Si": 0.0, "O": 0.39, "Hf": 0.61, "Bi": 0.0, "Al": 0.0}, "threshold_shift_V": 0.449, "largest_force_left_eV_per_angstrom": 0.084, "dopants": {"Al": {"effective_coordination_number": 3.99, "oxygen_bond_angstrom": 1.778, "share_of_its_oxygens_on_Si": 0.44, "share_of_its_oxygens_on_Hf": 0.5}, "Bi": {"effective_coordination_number": 3.38, "oxygen_bond_angstrom": 2.178, "share_of_its_oxygens_on_Si": 0.29, "share_of_its_oxygens_on_Hf": 0.64}}, "Si_O_Si_bridges": 42, "oxygens_on_one_Si": 12, "O_O_bonds": 0}, "structure_from_the_learned_potentials": {"cell_angstrom": [10.5, 10.5, 29.0], "elements": "Si O O O O Si Si O O O Si O Si O O Si Si O Si Si O O O O O O O Si O O Si O O O O O O O Si O Si Si O O Si O Si O O O O Si O O O O Si O O O Si O O Si O O Si O O Si Si Si O O O O Hf O O Hf Hf O O O O O Hf O O O O O Hf O O O Hf O O O O O O Hf O O Hf Hf Hf O O O O O Hf O O Hf Hf Hf O O Hf O O Hf O O O O Hf Hf O O Hf O Hf O Hf Hf O Hf Hf O O O Bi Al O O O Al Al O O O Bi Bi O Al O O O Bi", "tags": "11111010010010001101010101001101001111001001101010010010000111100101101111211121121112111212112221221111212212122111111222222121212211222212222211111111111111111111", "positions_angstrom": [[6.471, 0.362, 11.796], [6.617, 6.536, 11.034], [2.567, 8.544, 11.203], [9.668, 7.635, 13.666], [7.606, 1.203, 15.82], [1.683, 9.349, 5.865], [9.16, 6.91, 9.527], [3.358, 4.165, 8.461], [4.925, 0.256, 5.622], [8.358, 8.171, 10.106], [9.61, 0.079, 6.049], [5.833, 0.377, 8.089], [3.571, 1.471, 11.33], [0.012, 7.313, 8.741], [5.95, 8.423, 5.293], [5.747, 9.278, 8.359], [7.523, 2.56, 9.844], [3.6, 2.799, 12.204], [7.364, 8.308, 6.137], [3.698, 6.27, 14.464], [2.105, 6.207, 7.708], [0.214, 3.893, 11.95], [8.967, 1.576, 5.871], [1.121, 9.349, 14.421], [4.511, 8.769, 7.414], [5.668, 8.712, 9.838], [7.072, 8.589, 7.72], [4.584, 9.181, 5.82], [9.174, 2.504, 13.585], [2.308, 0.535, 11.819], [1.116, 0.447, 8.17], [4.869, 0.512, 11.565], [8.209, 4.13, 6.561], [3.106, 8.949, 5.142], [9.634, 5.943, 10.732], [1.466, 6.245, 11.952], [6.348, 3.665, 9.729], [6.862, 9.272, 11.924], [8.014, 2.541, 6.793], [8.266, 6.064, 8.462], [9.328, 6.235, 14.409], [0.682, 6.831, 7.336], [0.907, 7.991, 6.258], [0.198, 9.392, 11.951], [6.872, 8.098, 10.783], [1.533, 2.036, 8.155], [10.267, 9.154, 13.536], [8.243, 2.182, 8.365], [1.346, 4.872, 9.763], [2.145, 10.183, 7.177], [6.48, 2.259, 6.386], [1.514, 9.792, 11.129], [10.131, 0.107, 7.607], [10.202, 5.732, 6.681], [6.797, 1.108, 13.172], [7.892, 6.78, 5.968], [8.597, 5.654, 6.912], [3.987, 2.076, 7.195], [8.492, 9.428, 5.73], [8.252, 3.521, 11.158], [0.544, 5.232, 11.098], [3.469, 6.335, 10.174], [7.248, 1.125, 10.553], [5.31, 1.259, 6.826], [0.48, 10.253, 5.171], [3.492, 1.825, 9.759], [3.064, 2.584, 8.393], [1.185, 10.26, 9.627], [3.745, 6.882, 12.91], [2.675, 5.5, 9.028], [2.853, 6.995, 11.565], [9.195, 3.699, 12.536], [0.299, 0.149, 20.202], [3.753, 0.158, 20.189], [1.994, 9.304, 22.044], [3.398, 4.675, 14.522], [7.291, 0.032, 17.258], [7.258, 7.902, 19.667], [8.992, 9.304, 22.043], [3.388, 1.343, 16.625], [2.017, 6.659, 19.671], [3.744, 8.977, 23.857], [0.02, 8.117, 16.73], [2.168, 2.981, 16.786], [0.033, 7.982, 19.63], [1.99, 1.331, 21.843], [10.398, 4.234, 18.274], [0.295, 5.425, 20.209], [5.151, 7.825, 17.898], [5.493, 4.052, 22.043], [8.561, 3.109, 18.887], [8.994, 4.056, 22.046], [5.532, 6.814, 19.672], [3.835, 7.942, 20.055], [3.743, 1.285, 23.797], [0.242, 6.537, 23.808], [3.745, 10.416, 22.326], [8.819, 5.541, 18.289], [7.243, 6.536, 23.802], [1.994, 4.055, 22.041], [7.204, 8.844, 16.431], [2.006, 0.255, 18.088], [9.179, 0.092, 18.124], [5.389, 1.517, 19.724], [0.246, 3.726, 23.856], [0.233, 5.745, 15.169], [5.493, 7.831, 23.433], [0.242, 10.418, 22.327], [6.525, 6.995, 16.405], [7.242, 3.726, 23.858], [0.467, 2.648, 19.47], [0.242, 8.979, 23.856], [8.991, 1.332, 21.846], [3.683, 5.426, 20.022], [3.84, 9.219, 18.429], [2.607, 7.08, 15.36], [3.538, 2.436, 19.033], [9.158, 1.407, 19.711], [8.901, 6.834, 19.815], [8.992, 7.832, 23.434], [8.994, 6.583, 21.849], [3.744, 6.535, 23.805], [5.492, 2.58, 23.432], [5.491, 1.331, 21.847], [0.243, 1.285, 23.799], [1.979, 1.401, 19.76], [7.241, 8.977, 23.857], [5.153, 6.62, 15.089], [5.491, 6.579, 21.849], [7.258, 0.67, 20.026], [8.993, 2.58, 23.432], [1.992, 7.833, 23.437], [5.357, 0.315, 18.084], [7.204, 5.37, 20.286], [0.244, 5.17, 22.334], [5.494, 9.302, 22.041], [3.744, 5.169, 22.332], [7.244, 1.284, 23.804], [0.393, 9.306, 18.18], [7.244, 5.167, 22.331], [1.992, 6.583, 21.852], [1.993, 2.58, 23.429], [7.244, 10.418, 22.33], [3.743, 3.726, 23.857], [2.955, 1.216, 14.728], [10.087, 3.447, 16.534], [1.008, 3.47, 15.044], [7.327, 4.398, 18.781], [2.152, 8.132, 18.213], [1.371, 5.702, 17.81], [3.668, 9.76, 16.375], [1.15, 6.822, 16.34], [6.573, 4.791, 11.108], [8.108, 6.331, 15.448], [8.899, 5.102, 13.3], [5.93, 3.277, 19.017], [4.915, 3.137, 13.815], [3.153, 9.609, 14.303], [9.186, 10.22, 13.972], [8.235, 1.122, 14.189], [6.207, 5.564, 17.908], [5.959, 4.418, 12.639], [4.88, 2.607, 16.524], [4.134, 4.145, 17.77]]}, "structure_after_r2SCAN": {"cell_angstrom": [10.5, 10.5, 29.0], "elements": "Si O O O O Si Si O O O Si O Si O O Si Si O Si Si O O O O O O O Si O O Si O O O O O O O Si O Si Si O O Si O Si O O O O Si O O O O Si O O O Si O O Si O O Si O O Si Si Si O O O O Hf O O Hf Hf O O O O O Hf O O O O O Hf O O O Hf O O O O O O Hf O O Hf Hf Hf O O O O O Hf O O Hf Hf Hf O O Hf O O Hf O O O O Hf Hf O O Hf O Hf O Hf Hf O Hf Hf O O O Bi Al O O O Al Al O O O Bi Bi O Al O O O Bi", "tags": "11111010010010001101010101001101001111001001101010010010000111100101101111211121121112111212112221221111212212122111111222222121212211222212222211111111111111111111", "positions_angstrom": [[6.494, 0.369, 11.807], [6.64, 6.552, 11.022], [2.559, 8.562, 11.205], [9.796, 7.602, 13.602], [7.739, 1.258, 15.816], [1.683, 9.349, 5.865], [9.161, 6.91, 9.524], [3.358, 4.165, 8.461], [4.925, 0.256, 5.622], [8.375, 8.185, 10.104], [9.61, 0.079, 6.049], [5.833, 0.377, 8.089], [3.591, 1.496, 11.311], [0.012, 7.313, 8.741], [5.95, 8.423, 5.293], [5.747, 9.278, 8.359], [7.539, 2.554, 9.84], [3.623, 2.863, 12.13], [7.364, 8.308, 6.137], [3.836, 6.298, 14.373], [2.105, 6.207, 7.708], [0.285, 3.86, 11.89], [8.967, 1.576, 5.871], [1.189, 9.371, 14.39], [4.511, 8.769, 7.414], [5.679, 8.735, 9.848], [7.072, 8.589, 7.72], [4.584, 9.181, 5.82], [9.273, 2.435, 13.51], [2.332, 0.559, 11.807], [1.116, 0.447, 8.17], [4.885, 0.547, 11.627], [8.209, 4.13, 6.561], [3.106, 8.949, 5.142], [9.642, 5.944, 10.734], [1.496, 6.238, 11.941], [6.376, 3.671, 9.733], [6.876, 9.279, 11.936], [8.014, 2.541, 6.793], [8.266, 6.064, 8.462], [9.479, 6.196, 14.338], [0.682, 6.831, 7.336], [0.907, 7.991, 6.258], [0.203, 9.45, 11.948], [6.889, 8.116, 10.78], [1.533, 2.036, 8.155], [10.323, 9.149, 13.527], [8.243, 2.182, 8.365], [1.343, 4.882, 9.742], [2.145, 10.183, 7.177], [6.48, 2.259, 6.386], [1.522, 9.823, 11.121], [10.131, 0.107, 7.607], [10.202, 5.732, 6.681], [6.856, 1.106, 13.183], [7.892, 6.78, 5.968], [8.597, 5.654, 6.912], [3.987, 2.076, 7.195], [8.492, 9.428, 5.73], [8.322, 3.483, 11.114], [0.559, 5.237, 11.082], [3.475, 6.347, 10.153], [7.243, 1.122, 10.551], [5.31, 1.259, 6.826], [0.48, 10.253, 5.171], [3.524, 1.795, 9.734], [3.064, 2.584, 8.393], [1.185, 10.267, 9.624], [3.82, 6.9, 12.827], [2.675, 5.5, 9.028], [2.863, 7.011, 11.529], [9.273, 3.644, 12.481], [0.547, 0.167, 20.064], [3.982, 0.188, 20.045], [2.243, 9.328, 21.891], [3.524, 4.708, 14.476], [7.516, 0.006, 17.193], [7.516, 7.916, 19.493], [9.241, 9.328, 21.89], [3.496, 1.362, 16.496], [2.247, 6.682, 19.524], [3.993, 9.002, 23.704], [0.178, 8.092, 16.667], [2.297, 3.041, 16.743], [0.28, 8.0, 19.533], [2.238, 1.356, 21.69], [10.639, 4.219, 18.109], [0.536, 5.436, 20.064], [5.37, 7.847, 17.758], [5.742, 4.077, 21.89], [8.802, 3.137, 18.776], [9.243, 4.08, 21.893], [5.783, 6.835, 19.518], [4.093, 7.974, 19.921], [3.991, 1.309, 23.644], [0.491, 6.562, 23.655], [3.993, 10.441, 22.173], [9.07, 5.544, 18.133], [7.492, 6.56, 23.649], [2.243, 4.08, 21.888], [7.391, 8.869, 16.273], [2.202, 0.296, 17.951], [9.433, 0.108, 17.994], [5.62, 1.545, 19.571], [0.494, 3.75, 23.703], [0.409, 5.731, 15.069], [5.742, 7.856, 23.28], [0.491, 10.443, 22.174], [6.694, 7.03, 16.256], [7.49, 3.75, 23.705], [0.696, 2.659, 19.325], [0.491, 9.004, 23.703], [9.24, 1.356, 21.693], [3.919, 5.447, 19.877], [4.076, 9.245, 18.294], [2.76, 7.14, 15.257], [3.772, 2.477, 18.92], [9.403, 1.427, 19.564], [9.156, 6.833, 19.655], [9.241, 7.856, 23.281], [9.243, 6.608, 21.696], [3.993, 6.56, 23.652], [5.741, 2.605, 23.279], [5.739, 1.355, 21.694], [0.491, 1.31, 23.646], [2.212, 1.43, 19.625], [7.49, 9.002, 23.704], [5.301, 6.647, 14.964], [5.74, 6.603, 21.696], [7.496, 0.696, 19.841], [9.242, 2.605, 23.279], [2.241, 7.857, 23.284], [5.584, 0.318, 17.969], [7.45, 5.382, 20.13], [0.492, 5.195, 22.181], [5.743, 9.327, 21.888], [3.993, 5.194, 22.179], [7.492, 1.309, 23.651], [0.616, 9.316, 18.064], [7.492, 5.192, 22.178], [2.24, 6.608, 21.699], [2.242, 2.605, 23.276], [7.493, 10.443, 22.177], [3.992, 3.751, 23.704], [2.971, 1.256, 14.637], [10.229, 3.432, 16.391], [1.185, 3.477, 14.928], [7.569, 4.423, 18.608], [2.38, 8.175, 18.099], [1.594, 5.728, 17.677], [3.859, 9.808, 16.237], [1.31, 6.826, 16.219], [6.639, 4.813, 11.074], [8.281, 6.29, 15.391], [9.024, 5.048, 13.264], [6.169, 3.288, 18.823], [4.992, 3.128, 13.718], [3.216, 9.63, 14.188], [9.208, 10.154, 14.022], [8.314, 1.105, 14.17], [6.433, 5.597, 17.769], [6.087, 4.424, 12.625], [5.004, 2.607, 16.356], [4.345, 4.162, 17.616]]}, "run_times": ["melt and quench of 2 cells with the learned potential PET-MAD, 64 runs (164 atoms): 3,528 to 5,524 s each on 4 vCPUs (AMD EPYC).", "r²SCAN relaxation, 128 runs (164 atoms): 132 to 892 s each on 16 vCPUs (AMD EPYC, Intel Xeon).", "HSE06 single point, 4 runs (164 atoms): 434 to 742 s each on 16 vCPUs (AMD EPYC, Intel Xeon)."]}